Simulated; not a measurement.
{"material": "GaN with Ca on 4.17% of the cation sites and Si on 4.17% of the cation sites, stress-free", "series": ["Wurtzites with 2 Ca on cation sites and 2 Si on cation sites, in a cell of 48 formula units, stress-free: the host changes", "GaN with 2 X on cation sites and 2 Si on cation sites, in a cell of 48 formula units, stress-free: the element X changes", "GaN with 2 Ca on cation sites and 2 X on cation sites, in a cell of 48 formula units, stress-free: the element X changes", "GaN with n Ca on cation sites and n Si on cation sites, in a cell of 48 formula units, stress-free: the number n changes"], "method": "Plane-wave PAW DFT in our DFT code, with static nuclei, in a neutral periodic cell of 48 formula units, Ga44Ca2Si2N48. Structures were searched with the learned potential PET-MAD, which also proposed the steps, and relaxed on r²SCAN+rVV10's forces at the k-point (¼, ¼, ¼). Values in r²SCAN, PBEsol and LDA are each relaxed again in that functional, on its own lattice, and HSE06's are single points on the r²SCAN+rVV10 structures. Energies, gaps and charges are taken on four k-points that include Γ, after a search for lower electronic states, which also tries spin in the main method, and in the others if the gap is narrow. A gap is between the last filled and the first empty level there, a defect's included. The smooth cutoff is centred at 570 eV, or 510 eV in HSE06. The cell's size and c/a are free, and it keeps its hexagonal or cubic shape. The cations are in one fixed quasi-random arrangement. Coordinations are Hoppe's effective ones, with their weighted bond lengths. The layered structure is the wurtzite's own cell, relaxed with each column's mean buckling held at zero, so it needn't be a minimum. Rock salt and zinc blende have a quasi-random arrangement of their own. Two cells' levels are lined up by the mean electrostatic potential at their N atoms. There is no vibrational, surface or interface energy.", "known_errors": ["The checks against measurements give mean differences, for r²SCAN+rVV10 unless another method is named. Our marks were set beforehand. A value's is in brackets, and changes between compositions or stresses have to be within 50% of their size, with 80% going the right way.", "The lattice constant a, against AlScN and GaScN films: 0.8% off on 13 values (mark 1%); the changes are 31% off; 9 of 9 go the right way. This met our marks.", "The ratio c/a, against AlScN, AlBN, GaScN and ZnMgO films: 0.9% off on 20 values (mark 1.5%); the changes are 33% off; 12 of 12 go the right way. This met our marks.", "The HSE06 gap, against AlScN, AlBN, AlYN and ZnMgO films: 12% off on 13 values (mark 10%); the changes are 39% off; 7 of 8 go the right way. This missed our marks.", "The dopant's share past which rock salt is lower than wurtzite, against where it first appears in films: 33% off on 4 values (mark 25%). This missed our marks. It's 49% against 35 to 40% in AlScN, 37% against 58% in ZnMgO, and 19% against 30% in AlCrN.", "Other dopants weren't checked, nor the effects of vacancies or strain.", "VASP's r²SCAN+rVV10 differs by 1% on 7 energies (of 339 meV per formula unit on average).", "In undoped crystals, on 33 energies (of 350 meV per formula unit on average), the differences from the RPA are 3% for r²SCAN+rVV10, 5% for r²SCAN, 9% for PBEsol, 6% for LDA and 4% for HSE06.", "A doped cell's stress-free phases are searched twice, the second time harder. So a lower form may remain.", "Another quasi-random arrangement of the dopants changed 36 energies between phases by 5% on average, and 27 meV per formula unit at most."], "energy_over_the_wurtzite_phase_meV_per_formula_unit": {"layered hexagonal (held flat)": {"r²SCAN+rVV10": 471.7, "r²SCAN": 478.8, "PBEsol": 443.9, "LDA": 459.5, "HSE06": 474.8, "methods_agree_on_the_sign": "yes"}, "rock salt": {"r²SCAN+rVV10": 820.9, "r²SCAN": 875.1, "PBEsol": 777.9, "LDA": 793.1, "HSE06": 883.6, "methods_agree_on_the_sign": "yes"}, "zinc blende": {"r²SCAN+rVV10": 28.4, "r²SCAN": 28.8, "PBEsol": 25.3, "LDA": 24.8, "HSE06": 33.5, "methods_agree_on_the_sign": "yes"}}, "lowest_of_these": {"r²SCAN+rVV10": "wurtzite", "r²SCAN": "wurtzite", "PBEsol": "wurtzite", "LDA": "wurtzite", "HSE06": "wurtzite"}, "changes": {"from": "GaN, stress-free", "the layered hexagonal (held flat) phase's energy over the wurtzite phase's, in meV per formula unit": {"r²SCAN+rVV10": -18.5, "r²SCAN": -16.6, "PBEsol": -24.2, "LDA": -27.5, "HSE06": -14.9, "methods_agree_on_the_sign": "yes"}, "the rock salt phase's energy over the wurtzite phase's, in meV per formula unit": {"r²SCAN+rVV10": -70.4, "r²SCAN": -72.0, "PBEsol": -82.6, "LDA": -87.5, "HSE06": -71.5, "methods_agree_on_the_sign": "yes"}, "the zinc blende phase's energy over the wurtzite phase's, in meV per formula unit": {"r²SCAN+rVV10": 14.7, "r²SCAN": 14.8, "PBEsol": 13.7, "LDA": 14.0, "HSE06": 14.6, "methods_agree_on_the_sign": "yes"}, "the wurtzite phase's gap, in eV": {"r²SCAN+rVV10": -0.08, "r²SCAN": -0.07, "PBEsol": -0.07, "LDA": -0.08, "HSE06": -0.04, "methods_agree_on_the_sign": "yes"}, "the wurtzite phase's last filled and first empty levels, in eV": {"HSE06": [-0.03, -0.07]}}, "phases": {"wurtzite": {"search": "PET-MAD relaxed 51 starts, of which 51 kept this phase, and r²SCAN+rVV10 refined 2.", "r²SCAN+rVV10": {"a_A": 3.189, "c_A": 5.188, "c_over_a": 1.627, "mean_u": 0.377, "least_and_most_buckling_of_a_column_A": [0.46, 0.76], "volume_per_cation_site_A3": 22.84, "by_element": {"Ga": {"coordination": 4.0, "bond_A": 1.945, "bader_charge_e": 1.66}, "Ca": {"coordination": 4.0, "bond_A": 2.229, "bader_charge_e": 1.44}, "Si": {"coordination": 4.0, "bond_A": 1.777, "bader_charge_e": 3.14}, "N": {"coordination": 3.8, "bond_A": 1.937, "bader_charge_e": -1.72}}}, "r²SCAN": {"a_A": 3.196, "c_A": 5.198}, "PBEsol": {"a_A": 3.194, "c_A": 5.198}, "LDA": {"a_A": 3.164, "c_A": 5.153}, "gap_eV": {"r²SCAN+rVV10": 2.29, "r²SCAN": 2.29, "PBEsol": 1.82, "LDA": 2.05, "HSE06": 3.22}}, "layered hexagonal (held flat)": {"r²SCAN+rVV10": {"a_A": 3.324, "c_A": 4.659, "c_over_a": 1.402, "mean_u": 0.5, "least_and_most_buckling_of_a_column_A": [0.0, 0.0], "volume_per_cation_site_A3": 22.29, "by_element": {"Ga": {"coordination": 3.6, "bond_A": 1.948, "bader_charge_e": 1.7}, "Ca": {"coordination": 4.6, "bond_A": 2.234, "bader_charge_e": 1.42}, "Si": {"coordination": 4.4, "bond_A": 1.853, "bader_charge_e": 3.12}, "N": {"coordination": 3.6, "bond_A": 1.945, "bader_charge_e": -1.75}}}, "r²SCAN": {"a_A": 3.325, "c_A": 4.699}, "PBEsol": {"a_A": 3.33, "c_A": 4.672}, "LDA": {"a_A": 3.301, "c_A": 4.623}, "gap_eV": {"r²SCAN+rVV10": 1.84, "r²SCAN": 1.81, "PBEsol": 1.37, "LDA": 1.63, "HSE06": 2.67}, "last_filled_and_first_empty_levels'_shifts_from_the_wurtzite_phase_eV": {"HSE06": [0.49, -0.06]}}, "rock salt": {"search": "PET-MAD relaxed 51 starts, of which 50 kept this phase, and r²SCAN+rVV10 refined 2.", "r²SCAN+rVV10": {"a_A": 4.23, "volume_per_cation_site_A3": 18.92, "by_element": {"Ga": {"coordination": 5.8, "bond_A": 2.105, "bader_charge_e": 1.75}, "Si": {"coordination": 6.0, "bond_A": 1.958, "bader_charge_e": 3.09}, "Ca": {"coordination": 6.0, "bond_A": 2.287, "bader_charge_e": 1.42}, "N": {"coordination": 5.7, "bond_A": 2.1, "bader_charge_e": -1.79}}}, "r²SCAN": {"a_A": 4.239}, "PBEsol": {"a_A": 4.239}, "LDA": {"a_A": 4.201}, "gap_eV": {"r²SCAN+rVV10": 1.05, "r²SCAN": 1.02, "PBEsol": 0.46, "LDA": 0.5, "HSE06": 1.8}, "last_filled_and_first_empty_levels'_shifts_from_the_wurtzite_phase_eV": {"HSE06": [0.16, -1.25]}}, "zinc blende": {"search": "PET-MAD relaxed 51 starts, of which 51 kept this phase, and r²SCAN+rVV10 refined 2.", "r²SCAN+rVV10": {"a_A": 4.505, "volume_per_cation_site_A3": 22.85, "by_element": {"Ga": {"coordination": 4.0, "bond_A": 1.946, "bader_charge_e": 1.65}, "Si": {"coordination": 4.0, "bond_A": 1.776, "bader_charge_e": 3.13}, "Ca": {"coordination": 4.0, "bond_A": 2.213, "bader_charge_e": 1.42}, "N": {"coordination": 3.8, "bond_A": 1.937, "bader_charge_e": -1.7}}}, "r²SCAN": {"a_A": 4.514}, "PBEsol": {"a_A": 4.513}, "LDA": {"a_A": 4.471}, "gap_eV": {"r²SCAN+rVV10": 1.68, "r²SCAN": 1.67, "PBEsol": 1.24, "LDA": 1.46, "HSE06": 2.6}, "last_filled_and_first_empty_levels'_shifts_from_the_wurtzite_phase_eV": {"HSE06": [0.44, -0.18]}}}, "r²SCAN+rVV10_structure_of_the_wurtzite_phase": {"cell_A": [[9.566, 0.0, 0.0], [0.0, 11.046, 0.0], [0.0, 0.0, 10.376]], "fractional_positions": {"Ga": "0.9990 0.0006 0.0011; 0.1665 0.2511 0.9985; 0.9993 0.1672 0.2500; 0.1665 0.4164 0.2502; 0.0004 0.9992 0.4997; 0.1682 0.2555 0.4997; 0.0003 0.1676 0.7493; 0.1648 0.4178 0.7460; 0.0012 0.4991 0.9983; 0.1667 0.7481 0.9996; 0.9995 0.6645 0.2512; 0.1638 0.9148 0.2491; 0.9975 0.5003 0.5027; 0.1609 0.7476 0.5010; 0.9984 0.6658 0.7495; 0.1635 0.9159 0.7564; 0.3337 0.9988 0.9996; 0.5025 0.2509 0.0046; 0.3330 0.1701 0.2465; 0.4975 0.4195 0.2515; 0.4973 0.2512 0.4981; 0.3337 0.1615 0.7549; 0.3344 0.4996 0.0029; 0.5024 0.7462 0.9990; 0.3336 0.6648 0.2508; 0.5054 0.9145 0.2489; 0.5038 0.7465 0.4979; 0.3299 0.6697 0.7453; 0.5005 0.9143 0.7548; 0.6680 0.9999 0.9999; 0.8329 0.2494 0.9986; 0.6677 0.1665 0.2512; 0.8354 0.4168 0.2501; 0.6674 0.9981 0.5011; 0.8328 0.2482 0.5012; 0.6656 0.1617 0.7482; 0.8339 0.4174 0.7494; 0.6683 0.5015 0.0037; 0.8323 0.7496 0.9997; 0.8316 0.9178 0.2523; 0.6710 0.5028 0.4970; 0.8344 0.7527 0.4978; 0.6715 0.6686 0.7478; 0.8358 0.9171 0.7501", "Ca": "0.3347 0.0038 0.5006; 0.4975 0.4173 0.7455", "Si": "0.3269 0.5050 0.4981; 0.6680 0.6666 0.2508", "N": "0.9971 0.9997 0.1882; 0.1638 0.2517 0.1859; 0.0019 0.1689 0.4388; 0.1747 0.4284 0.4401; 0.0007 0.0017 0.6889; 0.1683 0.2503 0.6885; 0.0001 0.1669 0.9378; 0.1691 0.4181 0.9350; 0.0006 0.4996 0.1874; 0.1672 0.7468 0.1878; 0.9958 0.6630 0.4379; 0.1476 0.9039 0.4306; 0.9994 0.4992 0.6893; 0.1626 0.7517 0.6892; 0.9986 0.6662 0.9393; 0.1638 0.9147 0.9451; 0.3351 0.9978 0.1913; 0.5041 0.2528 0.1927; 0.3307 0.1922 0.4258; 0.4866 0.4304 0.4468; 0.3312 0.9942 0.7159; 0.4985 0.2264 0.6793; 0.3347 0.1682 0.9446; 0.5028 0.4182 0.9617; 0.3311 0.5006 0.1907; 0.5135 0.7392 0.1920; 0.3324 0.6569 0.4403; 0.5203 0.9031 0.4301; 0.3098 0.5129 0.6630; 0.5014 0.7475 0.6861; 0.3343 0.6653 0.9359; 0.5025 0.9128 0.9448; 0.6685 0.0008 0.1869; 0.8324 0.2517 0.1874; 0.6660 0.1670 0.4382; 0.8342 0.4138 0.4364; 0.6682 0.9947 0.6898; 0.8322 0.2497 0.6892; 0.6666 0.1658 0.9378; 0.8330 0.4169 0.9398; 0.6687 0.5139 0.1980; 0.8202 0.7435 0.1933; 0.6703 0.6657 0.4216; 0.8338 0.9185 0.4386; 0.6881 0.5119 0.6775; 0.8360 0.7530 0.6857; 0.6686 0.6659 0.9367; 0.8341 0.9153 0.9395"}}, "run_times": ["one phase's search with PET-MAD, and its r²SCAN+rVV10 relaxations in our DFT code, 6 runs (96 atoms): 159 to 779 s each on 8 vCPUs (AMD EPYC, Intel Xeon).", "one route's r²SCAN+rVV10 relaxations and elastic bands in our DFT code, with starts and steps from PET-MAD (96 atoms): 815 s on 8 vCPUs (AMD EPYC).", "r²SCAN+rVV10 single points in our DFT code, with a search for lower electronic states and Bader charges (96 atoms): 729 s on 8 vCPUs (Intel Xeon).", "the phases, bands and saddle relaxed again in r²SCAN, in our DFT code, with steps from PET-MAD (96 atoms): 816 s on 8 vCPUs (Intel Xeon).", "r²SCAN single points in our DFT code, with a search for lower electronic states (96 atoms): 180 s on 8 vCPUs (Intel Xeon).", "the phases, bands and saddle relaxed again in PBEsol, in our DFT code, with steps from PET-MAD (96 atoms): 399 s on 8 vCPUs (AMD EPYC).", "PBEsol single points in our DFT code, with a search for lower electronic states (96 atoms): 136 s on 8 vCPUs (AMD EPYC).", "the phases, bands and saddle relaxed again in LDA, in our DFT code, with steps from PET-MAD (96 atoms): 418 s on 8 vCPUs (Intel Xeon).", "LDA single points in our DFT code, with a search for lower electronic states (96 atoms): 464 s on 8 vCPUs (Intel Xeon).", "HSE06 single points in our DFT code, with a search for lower electronic states (96 atoms): 2,507 s on 16 vCPUs (Intel Xeon)."]}